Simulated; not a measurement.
{"material": "amorphous SiO₂/largely crystalline HfO₂ with an oxide layer of 50% Ac and 50% Tl, at 3.6×10¹⁴ cations/cm²", "family": "thinner and thicker dipole layers between amorphous silica and largely crystalline hafnia", "design": {"dopant": "Ac", "codopant": "Tl", "share": 50, "cations": 4}, "added_cations_1e14_per_cm2": {"Ac": 1.81, "Tl": 1.81}, "method": "Learned potentials made this structure. NEP89 quenched the two films, and PET-MAD relaxed them, and then, with every mass set to 25 u, melted the middle of the stack at 5000 K, held it at 3200 K for 4.5 ps, cooled it to 1400 K in 9 ps and then to 100 K, and relaxed it. r²SCAN at 500 eV (PAW, Γ point, dipole correction) then relaxed it for up to 12 steps, towards 0.12 eV/Å. Atoms tagged 0 stayed where the potentials put them, and those tagged 2 moved as one body. The undoped stacks' and crystalline oxides' values were calculated beforehand in the DFT code, with the same PAW files. A threshold shift is the vacuum step of a blank, which is the same stack with a layer of HfO₂, less this stack's. The blank's layer has as many cations as this one. What HSE06 adds to the blank is taken from a blank with eight. No cell was tested for whether bonds still join the silica to the hafnia.", "check_against_measurements": "At this dose the method failed its check. With La, Al and Y, mean shifts from the blank were 0.165 V off, where predicting no shift gives 0.166, though the three came out in the measured order. From the stack with no layer, which wasn't the check's zero, they were 0.05 V off. The measured values were interpolated or scaled from other doses, and the other elements and quantities are unchecked at this one. No measured shift was compared for Ac. No measured shift was compared for Tl.", "limits": "There is no silicon channel, gate metal or fixed charge, and the layer was put at the interface by hand. The potentials have no explicit long-range electrostatics. PET-MAD's energies favour large dipoles more than r²SCAN's do, so it probably exaggerates differences between layers. The slab's free faces can set its gap. The melt's height is fixed by an assumed volume for each oxide, which the added thickness mostly repeats.", "note": "This is one small glass. Its step scatters from glass to glass by 0.6 to 1.2 V, depending on the layer, so only the mean of many is a prediction. A state's shares are as the DFT code divides it among the atoms, and another division would give other shares.", "zero_of_the_shifts": "The blank only adds HfO₂ to HfO₂, which should shift nothing, yet its vacuum step lies 0.21 ± 0.05 V from that of the stack with no layer, for an unknown cause. So the zero of these shifts is unsure by about that much, and those from the blank were mostly more negative than the measured ones.", "threshold_shift_of_all_cells_V": {"mean": -0.551, "standard_error": 0.073, "cells": 127, "mean_from_the_stack_with_no_layer": -0.332}, "r2SCAN": {"vacuum_step_hafnia_less_silica_eV": -0.749, "slab_gap_eV": 3.573, "highest_filled_state_shares": {"Si": 0.04, "O": 0.67, "Hf": 0.0, "Tl": 0.29, "Ac": 0.0}, "lowest_empty_state_shares": {"Si": 0.0, "O": 0.41, "Hf": 0.58, "Tl": 0.0, "Ac": 0.0}, "threshold_shift_V": -1.415, "largest_force_left_eV_per_angstrom": 0.096, "dopants": {"Ac": {"effective_coordination_number": 6.29, "oxygen_bond_angstrom": 2.569, "share_of_its_oxygens_on_Si": 0.53, "share_of_its_oxygens_on_Hf": 0.6}, "Tl": {"effective_coordination_number": 4.9, "oxygen_bond_angstrom": 2.773, "share_of_its_oxygens_on_Si": 0.85, "share_of_its_oxygens_on_Hf": 0.23}}, "Si_O_Si_bridges": 44, "oxygens_on_one_Si": 8, "O_O_bonds": 0}, "structure_from_the_learned_potentials": {"cell_angstrom": [10.5, 10.5, 28.0], "elements": "Si Si O O Si O Si O O O O O Si O O O Si O O O O Si O O Si O O O O O Si O O O O O O Si O O Si O O O Si O O O O O O Si O Si O O O Si O Si Si O Si Si Si Si Si O Si O Si O O O O Hf O Hf O O Hf O O Hf Hf Hf O Hf Hf O Hf O O O O O O O O Hf Hf O O O Hf Hf O Hf O O O O O Hf O O Hf Hf O O O Hf O O O O O Hf O O O Hf Hf O O O O Hf Hf Hf O O O O O O Tl Ac O Ac Tl O", "tags": "11101100101010010100111100111001100011101110011100100000011110100000011022212222111112112111122221212221221222112112221111211121112221221121212111111111", "positions_angstrom": [[0.078, 10.114, 12.537], [10.386, 4.761, 14.048], [9.577, 6.946, 10.127], [8.092, 8.083, 7.737], [0.282, 3.076, 9.004], [7.856, 7.01, 14.963], [3.524, 4.917, 7.762], [3.116, 3.634, 6.818], [2.853, 0.767, 10.462], [4.098, 6.416, 5.27], [5.816, 4.724, 10.804], [0.769, 2.7, 5.841], [2.42, 0.137, 11.903], [2.774, 8.664, 6.24], [2.64, 6.227, 7.403], [7.655, 1.449, 9.758], [5.498, 5.743, 5.903], [0.194, 4.661, 9.441], [1.29, 6.825, 5.315], [4.812, 10.078, 5.834], [5.084, 9.899, 10.415], [4.243, 5.314, 10.63], [1.404, 9.31, 11.829], [3.937, 4.671, 12.199], [6.309, 0.128, 6.029], [5.06, 5.32, 7.409], [5.921, 8.751, 12.832], [3.978, 6.852, 10.529], [3.472, 4.555, 9.344], [6.863, 2.955, 7.472], [2.055, 2.389, 6.797], [5.069, 1.743, 9.163], [3.893, 10.474, 12.642], [10.346, 6.828, 7.656], [1.585, 2.335, 8.356], [8.13, 5.674, 8.75], [1.186, 0.954, 12.666], [8.057, 0.906, 11.26], [5.892, 3.036, 13.158], [6.619, 6.899, 5.847], [9.721, 3.186, 11.666], [10.401, 2.378, 10.418], [8.733, 4.559, 14.231], [3.594, 10.123, 8.27], [2.75, 7.057, 6.009], [8.763, 4.409, 11.156], [6.697, 0.516, 12.082], [10.026, 9.565, 13.914], [6.418, 1.572, 5.269], [9.166, 7.465, 5.415], [8.63, 2.126, 12.252], [3.431, 10.082, 6.663], [10.021, 4.987, 5.904], [7.791, 7.989, 6.129], [2.642, 0.963, 6.299], [6.151, 4.342, 5.295], [6.517, 0.387, 7.614], [5.372, 9.996, 12.01], [9.316, 10.365, 11.442], [4.167, 0.432, 9.547], [5.587, 4.425, 12.422], [9.66, 3.036, 7.825], [9.25, 5.313, 9.948], [9.029, 7.041, 8.576], [10.364, 6.546, 6.045], [6.956, 3.012, 5.839], [6.589, 1.735, 8.499], [8.534, 3.008, 5.442], [9.867, 3.431, 6.25], [0.227, 3.785, 12.747], [7.381, 5.485, 14.577], [7.341, 9.453, 5.576], [5.937, 7.397, 22.724], [8.329, 9.146, 20.717], [3.13, 0.396, 22.672], [5.612, 3.977, 17.429], [5.608, 2.147, 20.913], [9.746, 0.393, 21.203], [5.936, 0.397, 22.725], [3.08, 9.148, 20.715], [6.527, 8.606, 14.694], [6.971, 0.399, 18.766], [1.524, 2.024, 16.994], [2.938, 2.124, 18.548], [0.211, 3.704, 17.187], [7.081, 9.146, 22.302], [6.753, 2.158, 16.981], [8.117, 2.125, 18.584], [4.495, 7.397, 21.198], [4.153, 5.522, 17.077], [2.692, 9.082, 18.494], [9.422, 2.102, 16.956], [9.66, 5.479, 17.035], [5.608, 5.646, 20.912], [3.079, 2.148, 20.715], [0.688, 0.393, 22.728], [3.079, 5.65, 20.716], [6.431, 5.57, 13.264], [8.378, 3.898, 22.677], [8.386, 5.559, 18.59], [1.833, 5.644, 22.303], [5.937, 3.898, 22.726], [0.358, 9.145, 20.915], [6.714, 8.776, 17.295], [7.082, 5.646, 22.303], [1.832, 2.144, 22.303], [7.063, 3.851, 18.812], [7.082, 2.146, 22.303], [0.687, 3.895, 22.731], [3.128, 3.896, 22.671], [6.636, 6.067, 17.808], [1.78, 7.235, 18.213], [8.329, 2.148, 20.718], [5.21, 7.376, 17.262], [1.758, 4.044, 18.446], [3.129, 7.397, 22.674], [9.745, 7.394, 21.203], [4.496, 3.898, 21.199], [4.174, 9.257, 17.182], [9.274, 9.608, 16.882], [4.271, 3.857, 19.083], [2.902, 5.673, 18.652], [0.357, 5.644, 20.916], [4.262, 0.51, 19.041], [0.283, 6.276, 13.951], [9.123, 7.442, 19.004], [0.356, 2.145, 20.918], [5.513, 0.385, 17.346], [9.562, 3.781, 19.036], [4.211, 7.403, 19.079], [0.689, 7.394, 22.728], [1.834, 9.143, 22.302], [9.745, 3.894, 21.204], [6.25, 0.028, 15.319], [8.378, 7.397, 22.677], [8.378, 0.395, 22.675], [1.715, 0.373, 18.92], [8.236, 9.251, 18.543], [4.496, 0.398, 21.2], [0.326, 0.44, 17.433], [5.607, 9.147, 20.912], [9.517, 0.432, 19.074], [8.329, 5.648, 20.718], [5.104, 7.546, 15.294], [1.439, 9.417, 16.823], [0.652, 4.0, 15.25], [2.053, 7.824, 9.658], [10.433, 7.748, 15.753], [6.644, 4.484, 15.646], [7.425, 2.106, 14.641], [2.917, 2.905, 14.239], [4.33, 2.196, 17.053]]}, "structure_after_r2SCAN": {"cell_angstrom": [10.5, 10.5, 28.0], "elements": "Si Si O O Si O Si O O O O O Si O O O Si O O O O Si O O Si O O O O O Si O O O O O O Si O O Si O O O Si O O O O O O Si O Si O O O Si O Si Si O Si Si Si Si Si O Si O Si O O O O Hf O Hf O O Hf O O Hf Hf Hf O Hf Hf O Hf O O O O O O O O Hf Hf O O O Hf Hf O Hf O O O O O Hf O O Hf Hf O O O Hf O O O O O Hf O O O Hf Hf O O O O Hf Hf Hf O O O O O O Tl Ac O Ac Tl O", "tags": "11101100101010010100111100111001100011101110011100100000011110100000011022212222111112112111122221212221221222112112221111211121112221221121212111111111", "positions_angstrom": [[0.038, 10.134, 12.493], [10.06, 4.834, 13.962], [9.565, 6.953, 10.128], [8.092, 8.083, 7.737], [0.279, 3.074, 9.012], [7.532, 6.976, 14.932], [3.524, 4.917, 7.762], [3.116, 3.634, 6.818], [2.829, 0.801, 10.447], [4.098, 6.416, 5.27], [5.646, 4.784, 10.722], [0.769, 2.7, 5.841], [2.376, 0.166, 11.88], [2.774, 8.664, 6.24], [2.64, 6.227, 7.403], [7.629, 1.442, 9.759], [5.498, 5.743, 5.903], [0.18, 4.658, 9.453], [1.29, 6.825, 5.315], [4.812, 10.078, 5.834], [5.052, 9.908, 10.404], [4.097, 5.405, 10.543], [1.359, 9.345, 11.777], [3.732, 4.832, 12.096], [6.309, 0.128, 6.029], [5.06, 5.32, 7.409], [5.84, 8.729, 12.813], [3.866, 6.935, 10.313], [3.366, 4.542, 9.316], [6.863, 2.955, 7.472], [2.055, 2.389, 6.797], [5.055, 1.751, 9.135], [3.832, 10.472, 12.628], [10.346, 6.828, 7.656], [1.585, 2.335, 8.356], [8.13, 5.674, 8.75], [1.139, 0.984, 12.634], [7.999, 0.881, 11.26], [5.568, 3.039, 12.99], [6.619, 6.899, 5.847], [9.625, 3.157, 11.652], [10.364, 2.377, 10.42], [8.429, 4.503, 14.175], [3.594, 10.123, 8.27], [2.75, 7.057, 6.009], [8.696, 4.392, 11.122], [6.643, 0.496, 12.09], [9.963, 9.614, 13.862], [6.418, 1.572, 5.269], [9.166, 7.465, 5.415], [8.533, 2.109, 12.242], [3.431, 10.082, 6.663], [10.021, 4.987, 5.904], [7.791, 7.989, 6.129], [2.642, 0.963, 6.299], [6.151, 4.342, 5.295], [6.517, 0.387, 7.614], [5.306, 9.979, 12.005], [9.284, 10.372, 11.382], [4.148, 0.453, 9.546], [5.357, 4.469, 12.318], [9.66, 3.036, 7.825], [9.238, 5.316, 9.952], [9.029, 7.041, 8.576], [10.364, 6.546, 6.045], [6.956, 3.012, 5.839], [6.589, 1.735, 8.499], [8.534, 3.008, 5.442], [9.867, 3.431, 6.25], [0.062, 3.76, 12.794], [7.087, 5.458, 14.517], [7.341, 9.453, 5.576], [5.29, 7.404, 22.545], [7.683, 9.153, 20.537], [2.483, 0.403, 22.492], [5.046, 4.016, 17.263], [4.961, 2.154, 20.734], [9.1, 0.4, 21.023], [5.29, 0.404, 22.545], [2.433, 9.155, 20.535], [6.193, 8.557, 14.753], [6.356, 0.355, 18.495], [0.906, 2.065, 16.846], [2.312, 2.158, 18.378], [-0.385, 3.747, 17.055], [6.434, 9.153, 22.122], [6.122, 2.204, 16.826], [7.495, 2.116, 18.401], [3.848, 7.404, 21.018], [3.525, 5.522, 16.868], [2.15, 9.157, 18.315], [8.81, 2.137, 16.75], [9.046, 5.485, 16.901], [4.961, 5.653, 20.733], [2.432, 2.155, 20.536], [0.041, 0.4, 22.548], [2.432, 5.657, 20.536], [6.202, 5.581, 13.17], [7.731, 3.905, 22.497], [7.757, 5.559, 18.421], [1.186, 5.651, 22.123], [5.29, 3.905, 22.546], [-0.289, 9.152, 20.735], [6.228, 8.589, 17.073], [6.435, 5.653, 22.123], [1.186, 2.151, 22.123], [6.446, 3.834, 18.682], [6.435, 2.153, 22.123], [0.04, 3.902, 22.551], [2.481, 3.903, 22.491], [5.963, 6.0, 17.684], [1.207, 7.271, 17.952], [7.682, 2.155, 20.538], [4.596, 7.348, 17.064], [1.126, 4.073, 18.338], [2.482, 7.404, 22.494], [9.098, 7.401, 21.023], [3.849, 3.905, 21.019], [3.651, 9.251, 16.988], [8.753, 9.569, 16.698], [3.658, 3.876, 18.895], [2.29, 5.698, 18.462], [-0.29, 5.652, 20.736], [3.609, 0.494, 18.845], [-0.169, 6.349, 13.689], [8.51, 7.43, 18.851], [-0.29, 2.152, 20.738], [4.876, 0.463, 17.114], [8.93, 3.779, 18.866], [3.594, 7.412, 18.902], [0.042, 7.401, 22.548], [1.187, 9.15, 22.122], [9.098, 3.901, 21.024], [5.782, 0.018, 15.25], [7.731, 7.404, 22.498], [7.732, 0.402, 22.496], [1.082, 0.411, 18.786], [7.66, 9.228, 18.33], [3.85, 0.405, 21.02], [-0.254, 0.463, 17.265], [4.961, 9.154, 20.732], [8.888, 0.445, 18.884], [7.682, 5.656, 20.538], [4.675, 7.51, 15.101], [0.967, 9.534, 16.666], [0.358, 4.286, 15.264], [1.912, 7.917, 9.582], [10.114, 7.726, 15.639], [6.268, 4.48, 15.543], [7.04, 2.084, 14.542], [2.561, 3.106, 14.128], [3.692, 2.204, 16.871]]}, "run_times": ["melt and quench of 2 cells with the learned potential PET-MAD, 64 runs (152 atoms): 2,760 to 8,044 s each on 4 vCPUs (AMD EPYC).", "r²SCAN relaxation, 127 runs (152 atoms): 263 to 1,882 s each on 16 vCPUs (AMD EPYC, Intel Xeon).", "HSE06 single point, 4 runs (152 atoms): 665 to 1,235 s each on 16 vCPUs (AMD EPYC, Intel Xeon)."]}